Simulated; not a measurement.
{"formula": "CaMg4Rh2", "space_group": "P4_2/mnm", "property": "plasma frequency and Fermi velocity", "method": {"name": "r²SCAN", "program": "The DFT code and BoltzTraP2 26.3.1", "known_error": "In our tests on 28 metals, its plasma frequencies missed the measured ones by 13% in the median and were mostly too high, most of all in the magnets Fe and FeSn, at 1.7 and 2.6 times the measured."}, "notes": ["BoltzTraP2 interpolated the bands from 200 irreducible k-points. The sums over the Fermi surface are at 300 K, without spin–orbit coupling. The plasma frequency is Drude's, unscreened. All electrons are taken to have one mean free path λ, which isn't calculated. Correlations that make electrons heavier are left out."], "structure": {"cell": {"a": 8.044, "c": 4.346}, "sites": [["Ca", "2a", 0, 0, 0], ["Mg", "8i", 0.169, 0.5847, 0], ["Rh", "4f", 0.2655, 0.2655, 0]], "relaxed_in": "r²SCAN", "starting_structure": "a calculated one from the Alexandria database"}, "values": {"plasma_frequency_eV": 4.48, "rms_fermi_velocity_1e5_m_per_s": 6.71, "resistivity_times_mean_free_path_1e-16_ohm_m2": 17.5, "lowest_plasma_frequency_eV": 4.42, "highest_plasma_frequency_eV": 4.5, "resistivity_times_mean_free_path_along_best_axis_1e-16_ohm_m2": 17.3, "resistivity_times_mean_free_path_along_worst_axis_1e-16_ohm_m2": 17.5}, "ground_state": {"method": "r²SCAN", "program": "dft", "energy_above_hull_meV_per_atom": 83, "magnetic_order": "none"}, "notes_on_the_results": {"notes": ["The plasma frequency is 4.50 eV in the ab plane and 4.42 along c, with a root mean square of 4.48. On their own k-mesh, these sums have 0.34 states per eV and atom at the Fermi level.", "The resistivity times λ is 17.5 × 10⁻¹⁶ Ω m² in the ab plane and 17.3 along c, with a harmonic mean of 17.5."]}, "run_times": {"this_property": ["r²SCAN single point with band energies, 5 runs (14 atoms, 160 k-points): from 8 s (bands at 90 k-points) to 31 s (bands at 320 k-points) on 16 vCPUs, summing to 95 s.", "BoltzTraP2, band interpolation and Boltzmann transport, 3 runs (14 atoms, 8 bands): from 6 s (40 irreducible k-points) to 8 s (90 irreducible k-points) on 4 vCPUs (AMD EPYC), summing to 20 s.", "Together these used 27 vCPU-minutes."]}}